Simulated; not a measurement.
{"formula": "YV6Sn4", "space_group": "R-3m", "property": "magnetic ground state among collinear orders", "method": {"name": "r²SCAN", "program": "dft", "known_error": "On metals of V to Ni other than oxides and halides in our tests, it told rightly whether a magnet has a net moment or is an antiferromagnet in 82 of 96, made strong magnets' net moments 14% too large on average, and gave moments to 13 of 22 that have no magnetic order. Its competing phases and elements may have used any of our builds. Put on one zero, their energies agreed within 0.13 meV per atom in nine of ten, but about one magnetic run in fifty ended in another state."}, "notes": ["The moments are spins alone, and a site's is that within a sphere whose radius is about 0.4 of its atom's shortest bond.", "The values with spin–orbit coupling rest on a further run, with no atom moved and the spins started along c. All the others leave it out.", "Plain r²SCAN's moments in the antiferromagnetic metals that we tested were about right where the measured ones are large, but 1 to 2 μB too high where those are about 2 μB or less. Plain r²SCAN also gives moments, small or large, to many metals that have no magnetic order."], "caution": "Some of these results are doubtful; see the notes after them.", "structure": {"cell": {"a": 5.574, "c": 22.106}, "sites": [["Y", "3a", 0, 0, 0], ["V", "18h", 0.1514, 0.8486, 0.4393], ["Sn", "6c", 0, 0, 0.1315], ["Sn", "6c", 0, 0, 0.3292]], "relaxed_in": "r²SCAN", "starting_structure": "a calculated one from the Open Quantum Materials Database"}, "values": {"magnetic_order": "antiferromagnetic", "kind_of_order_is_decided_in_this_method": false, "net_moment_μB_per_formula_unit": 0.0, "site_moments_μB": {"V": [1.33, -1.33, 0.0]}, "with_spin_orbit": {"sizes_of_spin_moments_μB": {"V": {"from": 0.0, "to": 1.34}}}, "without_it_on_the_same_k_points": {"sizes_of_spin_moments_μB": {"V": {"from": 0.0, "to": 1.34}}}, "list_of_orders": [{"order": "the ground state's order (spins opposed in all of the V–V pairs at 2.47 Å and none at 4.29 Å)", "energy_meV_per_magnetic_atom": -35}, {"order": "spins opposed in 2/3 of the V–V pairs at 2.47 Å and none at 4.29 Å", "energy_meV_per_magnetic_atom": -35}, {"order": "spins opposed in all of the V–V pairs at 2.47 Å and half at 4.29 Å (0.9 μB on only 2/3 of the V)", "energy_meV_per_magnetic_atom": -17.3}, {"order": "spins opposed in 2/3 of the V–V pairs at 2.47 Å and all at 4.29 Å (0.5 to 0.8 μB on V)", "energy_meV_per_magnetic_atom": -6.3}, {"order": "no moments", "energy_meV_per_magnetic_atom": 0}]}, "ground_state": {"method": "r²SCAN", "program": "dft", "energy_above_hull_meV_per_atom": 35}, "notes_on_the_results": {"notes": ["By their coarse meshes of k-points, the list's energies can be several meV off.", "The magnetic order is undecided, since the lowest states are too close to rank with confidence. One of them has a net moment of 0.4 μB per formula unit, and the values are for another. Spins are opposed in all of the V–V pairs at 2.53 Å and in all at 3.05 Å. The spins form alternating (110) layers, 1.4 Å apart.", "This is the lowest state found from 14 collinear starts. The list's distances and energies, per magnetic atom, are from rougher runs with fewer k-points, on the structure relaxed from parallel spins. With the two compared states relaxed and with the full k-points, this state lies 53 meV per magnetic atom below the state without moments. The atoms that count as magnetic here are 2/3 of the V.", "In its magnetic order, a distortion strains the crystal by up to 1.0% and shifts atoms by up to 0.08 Å, which is averaged out in the structure that is given."]}}